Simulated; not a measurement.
{"formula": "MoIr", "space_group": "Pmma", "property": "phonon-limited electrical resistivity", "method": {"name": "Harmonic phonons and their coupling to the electrons by linear response in r²SCAN, without spin–orbit coupling, and then the Boltzmann equation, whose result our own script scales to the converged plasma energy", "program": "dft", "known_error": "In our tests it gave 0.35 to 1.6 times the measured resistivities of 37 compounds, and typically 0.85 times."}, "notes": ["The mesh of phonons stands for a supercell 11 Å wide. The electrons' smearing of 0.4 eV, with which the phonons were calculated, can hide a weak charge-density wave. For the sums over the Fermi surface, the phonons and their coupling were interpolated onto a much denser mesh.", "The resistivity that is given without an axis is the inverse of the conductivity's mean over directions, the mean free path is a mean too, and the plasma energy a root mean square.", "Spin–orbit coupling is left out, which may matter with Ir.", "In our tests on 20 superconductors, λ in r²SCAN was typically 1.5 times the value inferred from experiment."], "caution": "Some of these results are doubtful; see the notes after them.", "values": {"resistivity_300K_microohm_cm": 11, "resistivity_by_axis_300K_microohm_cm": {"a": 11, "b": 12, "c": 12}, "resistivity_rise_300K_percent_per_K": 0.37, "resistivity_77K_microohm_cm": 1.5, "resistivity_of_8nm_wire_along_best_of_three_axes_300K_microohm_cm": 18, "current_weighted_mean_free_path_300K_nm": 7.2, "drude_lifetime_300K_fs": 8.7, "electronic_thermal_conductivity_by_wiedemann_franz_300K_W_per_m_K": 64, "plasma_energy_eV": 7.0, "plasma_energy_by_axis_eV": {"a": 7.1, "b": 7.3, "c": 6.6}, "root_mean_square_fermi_speed_1e6_m_per_s": 0.65, "states_of_both_spins_at_fermi_level_per_eV_per_atom": 0.65, "electron_phonon_coupling_lambda": 0.54, "transport_electron_phonon_coupling": 0.53, "phonon_energy_below_which_half_of_the_transport_coupling_lies_meV": 22, "phonon_energy_below_which_half_of_the_resistivity_at_77K_lies_meV": 19}, "structure": {"cell": {"a": 4.43, "b": 2.76, "c": 4.819}, "sites": [["Mo", "2e", 0.25, 0, 0.1707], ["Ir", "2f", 0.25, 0.5, 0.6756]], "relaxed_in": "r²SCAN", "starting_structure": "a measured one from the Crystallography Open Database"}, "ground_state": {"method": "r²SCAN", "program": "dft", "energy_above_hull_meV_per_atom": 0, "magnetic_order": "none"}, "notes_on_the_results": {"notes": ["In μΩ cm, the resistivity is 1207 times the transport coupling, λ_tr, over the square of the plasma energy in eV, times 0.94 for how fully 300 K excites the phonons, and times 0.93 for the rest: the current favours the states that scatter least, and the bands change within kT of the Fermi level. The rise with temperature and the value at 77 K are by Ziman's formula, which at 77 K lay 10 to 80% above the full Boltzmann equation in our tests.", "The wire is a square one along b, the best of three directions at right angles, whose walls scatter every electron diffusely. Wires in other directions may differ: in our two tests on cubic metals, they gave up to 7% more in NiAl, and about twice as much in ReO₃.", "The mean free path isn't scaled to the converged plasma energy, and its convergence with the mesh for the Fermi surface wasn't checked. With an eighth of the points on the mesh for the Fermi surface, the resistivity comes out within 1%, and the wire's differs by 7%. The full mesh's density of states is within 3% of the converged one. The phonons' own mesh wasn't refined. At q = (0.5, 0, 0), q = (0.5, 0, 0.5), q = (0.5, 0.5, 0) and q = (0.5, 0.5, 0.5) in the reciprocal axes of the cell that is given, where a distortion would double the primitive cell, the phonons are merely interpolated, so an instability there could be missed."]}, "run_times": {"this_property": ["r²SCAN single point (4 atoms, 160 k-points): 5 s on 4 vCPUs (AMD EPYC).", "r²SCAN relaxation (4 atoms, 648 k-points, 4 steps): 10 s on 4 vCPUs (AMD EPYC).", "r²SCAN relaxation (4 atoms, 3,520 k-points, 4 steps): 18 s on 16 vCPUs (AMD EPYC).", "r²SCAN DFPT electron–phonon coupling with its ground state, Boltzmann resistivity and Eliashberg equations (4 atoms, 648 k-points, 24-point q-mesh, 12,288-point fine k- and q-mesh): 22 min on 60 vCPUs (Intel Xeon).", "Together these used 23 vCPU-hours."]}}